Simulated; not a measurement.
{"formula": "C2H3CuN4S", "space_group": "P2_1/c", "property": "one free layer's structure and bands, and the energy to peel it off the crystal", "method": {"name": "r²SCAN+rVV10, with HSE06 for the gap that is marked so", "program": "dft", "known_error": "In our tests its exfoliation energies lay within the wide scatter of measurements for three crystals and 35% under the one measurement for a fourth, the gaps of 11 monolayers were on average a fifth narrower than tunnelling spectra give on a substrate (which itself narrows them), and the ionisation energies of three dichalcogenides were within 0.15 eV of the usual values on a substrate, so that with the narrow gaps their affinities came out 0.4 to 0.6 eV too large, while wide-gap BN's ionisation energy was 1.5 eV too small. Those tests were all without HSE06."}, "notes": ["X lies along the layer's a, and Y along its b.", "Here k is in the reciprocal vectors of the layer's cell.", "The layer's values leave out spin–orbit coupling.", "The shortest contact between the crystal's layers is H–H.", "The layer was relaxed with about 14 Å of vacuum between its images, keeping its symmetry, and wasn't tested for distortions or unstable vibrations. Its cell is converged to about 0.3% by its stress, with any steps made between relaxations in fixed cells.", "The space group and the ground state are the bulk crystal's, as are the sizes of the errors in the later notes, though their warnings about the method hold for the layer too.", "The remaining notes are on the crystal's structure and ground state.", "r²SCAN+rVV10 puts Cu's and Ag's filled d levels too high, so such a compound's gap is typically 0.6 to 1.1 eV too narrow, and can close."], "caution": "Some of these results are doubtful; see the notes after them.", "structure": {"free_layer": {"layer_group_in_its_standard_setting": "p2_1/b11", "cell": {"a": 4.799, "b": 11.678, "gamma": 90.0}, "columns": ["element", "x", "y", "height_Å"], "atoms": [["Cu", 0.5125, 0.3393, -0.152], ["Cu", 0.9875, 0.8393, -0.152], ["Cu", 0.0125, 0.1607, 0.152], ["Cu", 0.4875, 0.6607, 0.152], ["C", 0.749, 0.4935, -3.54], ["C", 0.751, 0.9936, -3.54], ["C", 0.5057, 0.0917, -1.609], ["C", 0.9943, 0.5917, -1.609], ["C", 0.0057, 0.4083, 1.609], ["C", 0.4943, 0.9083, 1.609], ["C", 0.249, 0.0065, 3.54], ["C", 0.251, 0.5065, 3.54], ["N", 0.5489, 0.0039, -2.476], ["N", 0.9511, 0.5039, -2.476], ["N", 0.1354, 0.4198, -2.248], ["N", 0.3646, 0.9198, -2.248], ["N", 0.211, 0.9547, -1.268], ["N", 0.289, 0.4547, -1.268], ["N", 0.212, 0.5606, -0.852], ["N", 0.288, 0.0606, -0.852], ["N", 0.712, 0.9395, 0.852], ["N", 0.788, 0.4394, 0.852], ["N", 0.711, 0.5453, 1.268], ["N", 0.789, 0.0453, 1.268], ["N", 0.6354, 0.0802, 2.248], ["N", 0.8646, 0.5802, 2.248], ["N", 0.0489, 0.4961, 2.476], ["N", 0.4511, 0.9961, 2.476], ["H", 0.6474, 0.0026, -4.504], ["H", 0.8526, 0.5026, -4.504], ["H", 0.6484, 0.4103, -3.465], ["H", 0.8516, 0.9103, -3.465], ["H", 0.5971, 0.5618, -3.412], ["H", 0.9029, 0.0618, -3.412], ["H", 0.0971, 0.9382, 3.412], ["H", 0.4029, 0.4382, 3.412], ["H", 0.1484, 0.0897, 3.465], ["H", 0.3516, 0.5897, 3.465], ["H", 0.1474, 0.4974, 4.504], ["H", 0.3526, 0.9974, 4.504], ["S", 0.7078, 0.2129, -1.534], ["S", 0.7922, 0.7129, -1.534], ["S", 0.2078, 0.2871, 1.534], ["S", 0.2922, 0.7871, 1.534]], "relaxed_in": "r²SCAN+rVV10"}, "bulk_crystal": {"cell": {"a": 8.516, "b": 4.867, "c": 11.864, "beta": 113.51}, "sites": [["Cu", "4e", 0.0162, 0.0057, 0.3436], ["C", "4e", 0.2009, 0.498, 0.6498], ["C", "4e", 0.4381, 0.2397, 0.6164], ["N", "4e", 0.1067, 0.7169, 0.5932], ["N", "4e", 0.1546, 0.7161, 0.0005], ["N", "4e", 0.274, 0.6232, 0.4986], ["N", "4e", 0.3054, 0.0551, 0.091], ["H", "4e", 0.42, 0.1361, 0.5309], ["H", "4e", 0.4251, 0.0945, 0.6817], ["H", "4e", 0.4364, 0.662, 0.3468], ["S", "4e", 0.1938, 0.1953, 0.2693]], "relaxed_in": "r²SCAN+rVV10", "starting_structure": "a measured one from the Crystallography Open Database"}}, "values": {"exfoliation_energy_meV_per_Å2": 20.8, "exfoliation_energy_meV_per_atom": 27, "layer_band_gap_eV": 2.2, "layer_gap_is_direct": null, "layer_least_direct_gap_eV": 2.22, "layer_least_direct_gap_at": "a point near k = (0.43, 0.16)", "layer_band_gap_hse06_eV": 3.45, "layer_ionisation_energy_eV": 3.38, "layer_electron_affinity_eV": 1.19, "layer_magnetic_order": "none", "layer_thickness_between_outermost_nuclei_Å": 9.01, "layer_strain_when_freed_percent": {"least": -1.6, "greatest": -1.4}, "layer_spacing_in_the_crystal_Å": 7.81, "shortest_contact_between_layers_Å": 2.22}, "ground_state": {"method": "r²SCAN+rVV10", "program": "dft", "energy_above_hull_meV_per_atom": 286, "magnetic_order": "none"}, "notes_on_the_results": {"notes": ["The layer's gap comes out indirect, with its valence top at a point near k = (0.36, 0.28) and its conduction bottom at a point 0.9 of the way from Γ to X, but by under 0.1 eV, too little for the method to settle.", "In HSE06, by the DFT code, at the same positions and without spin–orbit coupling, the layer's gap is 3.45 eV, direct or nearly so. The crystal's gap in HSE06 is 3.52 eV."]}, "run_times": {"this_property": ["r²SCAN+rVV10 single point, 8 runs (44 atoms): from 6 s (40 k-points) to 18 s (10 k-points, cell with vacuum) on 16 vCPUs, summing to 1.7 min.", "r²SCAN+rVV10 relaxation in a fixed cell, 5 runs (44 atoms): from 22 s to 58 s (both of those: 10 k-points, cell with vacuum, 8 steps) on 16 vCPUs, summing to 3.0 min.", "r²SCAN+rVV10 single point with band energies, 6 runs (44 atoms, 10 k-points, cell with vacuum): from 20 s (bands at 8 k-points) to 46 s (bands at 50 k-points) on 16 vCPUs, summing to 3.3 min.", "HSE06 single point with band energies (44 atoms, 6 k-points, bands at 4 k-points, cell with vacuum): 58 s on 32 vCPUs (Intel Xeon).", "HSE06 single point with band energies (44 atoms, 30 k-points, bands at 4 k-points): 2.0 min on 16 vCPUs (Intel Xeon).", "Together these used 3.2 vCPU-hours."]}}